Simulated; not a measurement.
{"formula": "Fr2OsCl6", "space_group": "Fm-3m", "property": "magnetic ground state among collinear orders", "method": {"name": "r²SCAN+rVV10", "program": "dft", "known_error": "On insulators without a U in our tests, it told rightly whether a magnet has a net moment or is an antiferromagnet in 124 of 135, missed measured ordered moments by 0.4 μB on average, and gave an order to 9 of 22 that really have none."}, "notes": ["The moments are spins alone, and a site's is that within a sphere whose radius is about 0.4 of its atom's shortest bond. That holds only a third to three quarters of a 4d or 5d ion's spin.", "Nearly all the compounds of Fr from which the hull is built are copies of like elements' compounds, so a missing competing phase is likelier than usual.", "Without a U, the gap in r²SCAN+rVV10 of a compound with moments on an open d shell can be several times too narrow."], "caution": "Some of these results are doubtful; see the notes after them.", "values": {"magnetic_order": "ferromagnetic", "kind_of_order_is_decided_in_this_method": true, "net_moment_μB_per_formula_unit": 2.0, "magnetisation_T": 0.086, "site_moments_μB": {"Os": 1.21, "Cl": 0.05}, "list_of_orders_from_another_structure_or_filling": [{"order": "parallel spins", "energy_meV_per_magnetic_atom": 0}, {"order": "spins opposed in 2/3 of the Os–Os pairs at 7.28 Å", "energy_meV_per_magnetic_atom": 7.2}, {"order": "spins opposed in half of the Os–Os pairs at 7.28 Å", "energy_meV_per_magnetic_atom": 92}]}, "structure": {"cell": {"a": 10.289}, "sites": [["Fr", "8c", 0.25, 0.25, 0.25], ["Os", "4a", 0, 0, 0], ["Cl", "24e", 0.2281, 0, 0]], "relaxed_in": "r²SCAN+rVV10", "starting_structure": "a guess, made by putting other elements into another crystal's structure, with its cell estimated from like compounds, by learned potentials and a fit to DFT's volumes"}, "ground_state": {"method": "r²SCAN+rVV10", "program": "dft", "energy_above_hull_meV_per_atom": 0}, "notes_on_the_results": {"notes": ["By their coarse meshes of k-points, the list's energies can be several meV off.", "The runs in the list of orders had another structure, spin state or filling of the orbitals than the ground state, so their energies don't measure the coupling of its spins.", "This is the lowest state found from 12 collinear starts. The list's distances and energies, per Os, are from rougher runs with fewer k-points, on one structure close to the final one. With the two compared states relaxed and with the full k-points, the best other state lies 8.7 meV per Os higher. In the list, the state at +92 is a metal.", "Parallel spins gain 108 meV per Os on leaving the crystal's symmetry, under which the electrons share a degenerate level's orbitals equally. That comes from filling some of those orbitals rather than others, together with the distortion, and mostly from the filling if the atoms hardly move.", "A distortion to a lower symmetry shifts atoms by up to 0.01 Å, which is averaged out in the structure that is given.", "Its bands and formation energy have no values with spin–orbit coupling, since the further runs for that didn't find the crystal's gap again, even without the coupling.", "The sizes of their spin moments in μB with the coupling, and in brackets without it, are: Os 1.12 (1.19), net 1.88 (2.00) per formula unit.", "The ground state leaves out spin–orbit coupling, which is strong on Os, and can change or remove the moments, and with them the order and any gap.", "By the formula's charges, its Os has four 5d electrons, and in an octahedron spin–orbit coupling usually leaves such an ion with no moment (J = 0). So the real crystal may well have no moments on Os, and no order of them. In our tests K₂OsBr₆ and Ba₂YIrO₆ kept their moments even with the coupling, though both are really non-magnetic (Warzanowski et al., doi:10.1103/PhysRevB.108.125120, 2023; and Hammerath et al., arXiv:1707.06027, 2017)."]}}